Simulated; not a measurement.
{"formula": "Ta2Cr3Ga", "space_group": "R-3m", "property": "relaxed structure and formation energy", "method": {"name": "r²SCAN", "program": "dft", "known_error": "On alloys and other crystals with few anions or none in our tests, it missed measured formation enthalpies by 0.05 eV per atom and volumes by 1.5% on average. Its competing phases and elements may have used one too. Put on one zero, their energies agreed within 0.13 meV per atom in nine of ten, but about one magnetic run in fifty ended in another state."}, "notes": ["A learned potential took the relaxation's first steps, and DFT finished it. No distortion of lower symmetry was looked for, except any that an order of spins or orbitals brings, so the crystal may be unstable against one.", "The values with spin–orbit coupling rest on a further run, with no atom moved. All the others leave it out.", "The hull is built from a list of measured and predicted phases of these elements, in the same method. Most of those were relaxed by a learned potential and then loosely by DFT, which in a few left the potential's cell as it was.", "In our tests the cohesive energies of 22 transition metals missed by 0.4 eV per atom on average, and a compound carries its elements' errors in proportion.", "The states at the Fermi level are averaged over about 0.1 eV.", "The formation energy is relative to bcc Ta, antiferromagnetic bcc Cr and α-Ga.", "Our list of phases has no other structure of this formula, so none was compared.", "r²SCAN puts the magnetic metals Cr, Fe and Co too low in energy beside many of their compounds, so one that has been made can seem unstable, most of all where that element is among its competing phases. In our tests, the formation energies of CoSb, Co₂P, Zr₂Co, HfCo₂, FeGe, FeSi and Cr₃Si lay about 0.1 to 0.2 eV per atom above measured ones, but those of Pt's alloys with Cr or Fe (CrPt₃, FePt, FePt₃ and Fe₃Pt) lay about as far below."], "values": {"formation_energy_eV_per_atom": -0.066, "energy_above_hull_meV_per_atom": 88, "cohesive_energy_eV_per_atom": 4.93, "band_gap_eV": 0.0, "states_at_fermi_level_per_eV_per_atom": 0.61, "unenhanced_sommerfeld_coefficient_mJ_per_K2_per_mol_of_atoms": 1.44, "density_g_per_cm3": 11.69, "volume_Å3_per_atom": 13.92, "magnetic_order": "none", "formation_energy_with_spin_orbit_eV_per_atom": -0.07, "band_gap_with_spin_orbit_eV": 0.0, "states_at_fermi_level_with_spin_orbit_per_eV_per_atom": 0.6, "dimensions_of_bonding": 3, "is_polar": false, "nearest_neighbours_Å": {"Cr–Cr": 2.41, "Cr–Ga": 2.5, "Ta–Ga": 2.84}, "neighbours": {"Ta": "3 Ga at 2.84 Å, 9 Cr (6 at 2.85 and 3 at 2.98 Å) and 4 Ta (3 at 2.99 and 1 at 3.04 Å)", "Cr": "4 Cr at 2.41 Å, 2 Ga at 2.50 Å and 6 Ta (4 at 2.85 and 2 at 2.98 Å) [icosahedron]", "Ga": "6 Cr at 2.50 Å and 6 Ta at 2.84 Å [icosahedron]"}, "lowest_mixture_of_other_formulas": [{"formula": "Ta2Ga", "space_group": "I4/mcm", "share_of_atoms": 0.5, "formation_energy_eV_per_atom": -0.308, "structure_is_from": "OQMD"}, {"formula": "Cr", "share_of_atoms": 0.5}], "energy_above_that_mixture_meV_per_atom": 88}, "structure": {"cell": {"a": 4.817, "c": 12.466}, "sites": [["Ta", "6c", 0, 0, 0.3779], ["Cr", "9d", 0.5, 0, 0.5], ["Ga", "3a", 0, 0, 0]], "relaxed_in": "r²SCAN", "before_relaxation": {"source": "a calculated one from the Alexandria database", "space_group": "R-3m", "cell": {"a": 4.846, "c": 12.539}, "sites": [["Ta", "6c", 0, 0, 0.3777], ["Cr", "9d", 0.5, 0, 0.5], ["Ga", "3a", 0, 0, 0]]}}, "notes_on_the_results": {"notes": ["The relaxed crystal is itself among the listed phases, one from Alexandria.", "No lower state came from starting with parallel or opposed spins."]}, "run_times": {"relaxation_and_ground_state": ["The learned potential PET-OMat, first guess at the structure, which DFT may not use (6 atoms): 14 s on 4 vCPUs (Intel Xeon).", "r²SCAN single point, 12 runs: from 7 s (6 atoms, 8×8×8 k-mesh, light settings) to 29 s (12 atoms, 256 k-points, spin-polarised, light settings) on 4 vCPUs (AMD EPYC), summing to 3.2 min.", "r²SCAN single point, 7 runs (12 atoms, spin-polarised, light settings): from 13 s (256 k-points) to 30 s (224 k-points) on 16 vCPUs (AMD EPYC), summing to 2.5 min.", "r²SCAN relaxation (6 atoms, 448 k-points, 5 steps): 15 s on 4 vCPUs (AMD EPYC).", "r²SCAN relaxation, 3 runs: from 8 s (6 atoms, 10×10×10 k-mesh, 4 steps) to 38 s (12 atoms, 242 k-points, spin-polarised, 7 steps) on 16 vCPUs (AMD EPYC), summing to 76 s.", "r²SCAN single point with band energies (6 atoms, 8×8×8 k-mesh, bands at 288 k-points): 18 s on 4 vCPUs (AMD EPYC).", "r²SCAN single point with density of states (6 atoms, 6×6×6 k-mesh, 12×12×12 k-mesh for the density of states): 16 s on 4 vCPUs (AMD EPYC).", "r²SCAN+SOC single point with density of states (6 atoms, 6×6×6 k-mesh, 12×12×12 k-mesh for the density of states): 16 s on 16 vCPUs (AMD EPYC).", "Together these used 82 vCPU-minutes."]}}